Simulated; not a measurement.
{"fragment": "CH2", "formula": "CH2", "face": "CoSi(100)", "about": "Part of a network of reactions for the thermal atomic layer deposition of CoSi on itself. The slab was cut from the crystal at rev-vdW-DF2's lattice (a = 4.419 Å), and is 7.5 Å thick, with its lowest 50% of atoms held and Co and Si outermost. In rev-vdW-DF2 it had the lowest surface energy, by only 1 to 3%, of 29 endings of 6 low-index faces that aren't polar, each in its smallest cell, at chemical potentials midway between those of the film's equilibria with its two neighbouring solids. In rev-vdW-DF2's tests of this slab with Cl, CO and an adatom, a finer k-mesh than the energies' moved an energy of adsorption by up to 0.008 eV (0.5%), a wider cell (where the site was the same) by 0.005 eV (0.3%), and more held layers by 0.01 eV (0.7%), where the percentages are of those energies' mean size. The clean slab has no moment in rev-vdW-DF2, but r²SCAN+rVV10 has a magnetic state that is 20 meV an atom lower, which isn't used.", "method": "Plane-wave PAW DFT. rev-vdW-DF2 made the structures and vibrations, from starts that learned potentials proposed, and r²SCAN+rVV10, optB88-vdW and RPBE are single points on those structures. optB88-vdW is close kin to rev-vdW-DF2, so their agreement shows little, and RPBE has no dispersion, so it binds large fragments too weakly. A star marks what is adsorbed. Each fragment is alone in its cell on a clean face, where a film that grows is crowded and rough. Energies are electronic, with no zero-point energy unless they say so. The slab is Co48Si48, with its lowest 48 atoms held, in a cell of 1.17 nm² by 22.5 Å, with a dipole correction. Its k-mesh is 2×2 shifted for structures and 3×3 for energies, which are extrapolated from a Gaussian smearing of 0.2 eV. Each energy had a search for lower electronic states. rev-vdW-DF2's also tested for a magnet, and the other methods have spin only where it found one. Free molecules and solids were relaxed in rev-vdW-DF2 too, in cells and meshes of their own, and each method has one cutoff for them and the slab. Atoms count as bonded within 1.22 times the sum of their covalent radii plus 0.1 Å, and hollows of different stacking aren't told apart. Wavenumbers are with the slab held still, so by the reduced mass the stretch of a bond to one of its atoms is too low, by up to about half where that atom is much the lighter.", "search": "The learned potential PET-MAD relaxed 32 starts, which were made by docking it at random sites. It then tried 16 changes to the lowest. Another learned potential relaxed 96 more starts. DFT relaxed 3 of the proposed structures.", "known_errors": ["Against 9 binding energies of H, O and small molecules on Ru, Rh and Ir, derived from measurements, the mean absolute error was 0.33 eV (29% of the mean size) in rev-vdW-DF2, 0.49 (43%) in r²SCAN+rVV10, 0.33 (29%) in optB88-vdW and 0.29 (25%) in RPBE. In rev-vdW-DF2, all of them were too strong. RPBE's error is mostly that of NH₃ and two alkanes, which it binds too weakly or not at all. In rev-vdW-DF2, 7 differences between them of over 0.2 eV (0.61 on average) were 25% off, and 100% had the right sign. So rev-vdW-DF2 missed our pass mark (0.2 eV and 25%, with differences under 50% off and 85% right in sign). Trends between faces are barely tested. No measured case had a halogen, a precursor or a large ligand, or was on Mo or a compound.", "A random 75 early fragments were searched again, about three times as hard and from another seed. In rev-vdW-DF2 that found a state over 0.1 eV lower (3% of a mean formation energy) in 6 of them, by at most 0.8 eV. The larger ones among them had had about 50 to 65 starts on PET-MAD, where later ones have 112."], "formation_energy_eV": {"reaction": "CH4(g) → CH2* + H2(g)", "rev-vdW-DF2": 0.84, "r²SCAN+rVV10": 0.89, "optB88-vdW": 0.83, "RPBE": 1.21, "range": "0.38 eV, 40% of their mean size (0.06 eV without RPBE)", "signs": "agree"}, "in_rev-vdW-DF2": {"bonded": "C to 1 Co and 1 Si", "bonds_to_the_slab_Å": {"C1–Si(s)": [1.86], "C1–Co(s)": [1.99]}, "own_bonds_Å": {"C1–H2": 1.1, "C1–H3": 1.1}, "bader_charge_e": -0.88, "bader_charges_e": {"C1": -0.94, "H2": 0.03, "H3": 0.03}, "work_function_eV": {"clean": 4.79, "with_it": 4.79}, "d_band_centre_of_the_bonded_atoms_when_clean_eV": -1.05, "largest_move_of_a_slab_atom_Å": 0.2, "wavenumbers_cm-1": "154 370 590 649 721 758 1316 2956 3044", "poses_and_their_eV_above_it_on_the_structures_mesh": [["C to 1 Co and 1 Si", 0.0], ["C to 1 Co and 1 Si", 0.07], ["C to 2 Co and 1 Si; H to 1 Co", 0.46]], "structure_Å": "C1 0.00 0.00 1.55; H2 -0.42 -0.84 2.12; H3 0.48 0.76 2.18; Si(s) -1.03 0.68 0.16; Co(s) 1.23 -0.46 0.05"}, "run_times": ["a search for a fragment's poses with the learned potential PET-MAD (99 atoms): 160 s on 16 vCPUs (AMD EPYC).", "relaxations with a learned potential, and not DFT (99 atoms): 7 s on one shared H100.", "rev-vdW-DF2 relaxation of a slab, 4 runs (96 to 99 atoms): 26 to 89 s each on 16 vCPUs (AMD EPYC).", "rev-vdW-DF2 single point on a slab, with a search for lower electronic states, 3 runs (96 to 99 atoms): 20 to 547 s each on 16 vCPUs (AMD EPYC).", "r²SCAN+rVV10 single point on a slab, with a search for lower electronic states, 2 runs (96 to 99 atoms): 140 to 245 s each on 16 vCPUs (AMD EPYC).", "optB88-vdW single point on a slab, with a search for lower electronic states, 2 runs (96 to 99 atoms): 38 to 73 s each on 16 vCPUs (AMD EPYC).", "RPBE single point on a slab, with a search for lower electronic states, 2 runs (96 to 99 atoms): 33 to 63 s each on 16 vCPUs (AMD EPYC).", "rev-vdW-DF2 force constants of an adsorbate by finite differences in the DFT code (99 atoms): 425 s on 16 vCPUs (AMD EPYC)."]}